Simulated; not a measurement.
{"formula": "Ni3Zn2Ge", "space_group": "Cmmm", "property": "Bader charges", "method": {"name": "r²SCAN, with Bader's analysis of the density", "program": "our DFT code", "known_error": "In our tests on over 100 crystals, our DFT code's and VASP's mean charges of an element differed by 0.01 e in the median, and by about 0.3 e at most, in perchlorates, where our DFT code's match a calculation with all the electrons."}, "notes": ["Sites are numbered by element in the order of the structure's list, and are given only where an element's atoms differ by 0.05 e or more.", "A Bader charge is not an oxidation state: in a salt it's usually smaller, and in an alloy it also counts how the atoms share the space.", "Our own script averages the atoms' charges, and gives any maximum of the density on a bond between two like atoms of a non-metal or metalloid to those atoms.", "Electrons between the atoms, as in an electride, count as an atom's unless the density has a maximum there."], "caution": "The crystal's structure or ground state is in some doubt; see the notes after the results.", "values": {"mean_charges_e": {"Ni": -0.21, "Zn": 0.28, "Ge": 0.09}, "charges_of_unlike_sites_e": {"Ni1": -0.17, "Ni2": -0.24}, "mean_basin_volumes_Å3": {"Ni": 11.7, "Zn": 11.3, "Ge": 13.0}}, "structure": {"cell": {"a": 4.031, "b": 12.146, "c": 2.891}, "sites": [["Ni", "2a", 0, 0, 0], ["Ni", "4i", 0, 0.344, 0], ["Zn", "4j", 0, 0.1749, 0.5], ["Ge", "2c", 0.5, 0, 0.5]], "relaxed_in": "r²SCAN", "starting_structure": "a calculated one from the Alexandria database"}, "ground_state": {"method": "r²SCAN", "program": "our DFT code", "energy_above_hull_meV_per_atom": 29, "magnetic_order": "none"}, "notes_on_the_results": {"notes": ["The remaining notes are on the crystal's structure and ground state.", "Another structure of this formula, one from Alexandria in space group P-3m1, lies 13 meV per atom below the crystal."]}, "run_times": {"this_property": ["Our DFT code, r²SCAN single point with Bader charges (6 atoms, 1,188 k-points): 34 s on 4 vCPUs (AMD EPYC)."]}}